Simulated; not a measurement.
{"formula": "Ba3CaIrO6", "space_group": "R-3c", "property": "band gap", "method": {"name": "HSE06, without phonons or spin–orbit coupling", "program": "The DFT code (and the DFT code for the ground state's spin–orbit coupling)", "known_error": "In our one test on a magnet of a 4d or 5d metal HSE06's gap was about 2 eV wider than the measured one, and in 44 magnetic insulators of 3d metals it missed by 0.7 eV on average."}, "notes": ["HSE06 with spin–orbit coupling isn't set up here for magnets.", "Spin–orbit coupling, which is left out, may change this gap.", "An atomic sphere holds only a third to three quarters of a 4d or 5d ion's spin.", "Coordinates of k are in the reciprocal axes of the conventional cell.", "The remaining notes are on the crystal's structure and ground state.", "The ground state's two gaps alone don't show whether spin–orbit coupling has inverted the bands.", "The magnetic orders were compared without spin–orbit coupling, which is strong on Ir, and can change which is lowest.", "r²SCAN can choose the wrong magnetic order, or give one to a crystal that really has none."], "caution": "Some of these results are doubtful; see the notes after them.", "structure": {"cell": {"a": 10.253, "c": 11.741}, "sites": [["Ba", "18e", 0.3623, 0, 0.25], ["Ca", "6a", 0, 0, 0.25], ["Ir", "6b", 0, 0, 0], ["O", "36f", 0.0183, 0.168, 0.3939]], "relaxed_in": "r²SCAN", "starting_structure": "a guess, made by putting other elements into another crystal's structure, and relaxing or resizing it with learned potentials"}, "values": {"band_gap_eV": 1.41, "gap_type": "direct", "valence_top_at": "Γ", "conduction_bottom_at": "Γ", "least_direct_gap_eV": 1.41, "band_gap_with_spin_orbit_eV": null, "sizes_of_the_largest_moments_within_atomic_spheres_μB": {"Ir": 0.52}}, "ground_state": {"method": "r²SCAN", "program": "The DFT code, and the DFT code for spin–orbit coupling, in r²SCAN's locally collinear form", "energy_above_hull_meV_per_atom": 0, "band_gap_eV": 0.19, "band_gap_with_spin_orbit_eV": 0.36, "magnetic_order": "ferromagnetic", "kind_of_order_is_decided_in_this_method": false}, "notes_on_the_results": {"notes": ["Both edges belong to the minority spin.", "The conduction bands are as low at a point near k = (0.12, 0, 0.41), to within 0.01 eV.", "HSE06 can hold up moments and open a false gap in a compound of a 4d or 5d metal that is really a metal, as many ruthenates and molybdates are.", "The remaining notes are on the crystal's structure and ground state.", "The magnetic order is undecided, since the lowest states are too close to rank with confidence.", "A distortion to a lower symmetry strains the crystal by up to 0.7% and shifts atoms by up to 0.04 Å, which is averaged out in the structure that is given.", "Spin–orbit coupling takes the ground state's largest spin moment from 0.48 to 0.11 μB.", "The two runs' gaps are 0.36 eV with the coupling and 0.21 eV without it. The gap with the coupling is given as it stands, so its difference from the ground state's own gap includes the change of PAW data. With the coupling, single spins ended up to 60° from their starting order and axis, so its changes include that.", "With spin–orbit coupling, Ir's spin density can point many ways within each atom, and r²SCAN has no unique form for that. The run with it takes the locally collinear form, which follows the spin's direction at each point. The gap and Ir's spin can depend strongly on that choice, and on the code. The projected form, which is the DFT code's default and takes only the spin along one axis, tends to give narrower gaps, and the multicollinear form wider ones. None is known to be the most accurate."]}, "run_times": {"this_property": ["HSE06 single point with band energies, 2 runs (22 atoms, 3×3×3 k-mesh, spin-polarised): 92 s (bands at 8 k-points) and 94 s (bands at 5 k-points) on 16 vCPUs (AMD EPYC)."]}}